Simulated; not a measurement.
{"title": "The residual resistivity of W (bcc) with C between the sites, 6.0 for each 100 of all its sites", "composition, at.%": {"W": 94.3, "C": 5.7}, "the perfect crystal": "W (bcc), Im-3m (229)", "series": ["The residual resistivity of W (bcc) with C between the sites", "The residual resistivity of W (bcc) with defects, about 6 for each 100 of all the crystal's sites", "The residual resistivity of conductors with C between the sites, about 6 for each 100 of all the crystal's sites"], "method": "The Kubo–Greenwood formula, summed by our own script on the levels and velocities of plane-wave PAW DFT in VASP 6.6.1, in r²SCAN, PBEsol and LDA, all on structures that PBEsol relaxed at 520 eV on 2×2×2 k-points. Each method has one self-consistent run on each cell, on 8 other inequivalent k-points, at 400 eV, with a Gaussian smearing of 0.1 eV and the PBE PAW datasets C and W. The runs have no spin, and no moments were tried. A periodic cell conducts perfectly by itself, so each one's conductivity, as a mean over directions, was summed with an added scattering rate η of 0.1 to 0.5 eV (a Lorentzian's half width), and fitted to 1/(ρ + aη) + cη. The result is the cells' mean ρ, and the extrapolation is our own. The atoms are at rest, so it leaves out phonons, as well as grain boundaries, surfaces, spin–orbit coupling and localisation beyond the cell.", "structures found by": "Three supercells of different shapes each had 200 W sites. In each, 12 C atoms were put at random, but at least 2.45 Å apart, on images of one place. That place is the lowest that the learned potential PET-MAD found for a lone one, by relaxing it from 3 holes and points between neighbours. Each cell was shaken and relaxed on PET-MAD, and PBEsol then relaxed its atoms and its cell. The disorder is frozen in, and wasn't annealed. We didn't calculate whether the crystal would hold so much, or would hold it in this form, so a real film may instead have other defects, clusters or a second phase.", "our tests": "We compared about 680 of our results with about 3 defects for each 100 sites, in PBEsol, with the dilute limit by another method and program, which they needn't match exactly. In hosts with ample carriers, about 530 defects with no spin gave a median of 0.99 times that limit, with four fifths between 0.78 and 1.22 times, and all between 0.3 and 2.5. Another 70 weak scatterers, whose limit is under 5 µΩ·cm, gave 0.8 to 2.3 times, and 34 that were run with spin 0.2 to 1.9. In semimetals and other hosts with few carriers, 46 gave 0.1 to 3.3 times. That leaves out the cases that we call unresolved and ten whose guests lay in another place, and no larger amount was compared. The functionals share these errors, so their spread is no bound on them.", "lab check": "This method narrowly passed its lab check on crystals. r²SCAN (or PBEsol, for three with moments) was off by a factor of 1.32 on average, where our limit for passing is 1.35, against the measured residual resistivities of 21 crystals with 2 to 26% of vacancies or solutes. It gave 0.6 to 1.3 times the measured value, but 3.5 times for one nitride whose perfect crystal is unstable. It put in the right order all ten pairs that differ only in amount, and whose measured values differ by over 20%. None had interstitials or exchanged atoms, and none was of NiAl, TiN, Ru, Mo, Rh or Ir.", "doubts": ["Spin–orbit coupling, which these values lack, raised the resistivity of a lone defect of their sort by 19% in our other runs."], "results": {"r²SCAN": {"the residual resistivity, in µΩ·cm": 40.9, "the same from each cell alone, µΩ·cm": [46.8, 36.0, 39.9], "the same from η of 0.2 to 0.6 eV, µΩ·cm": 43.0, "the same for the perfect crystal, which should give zero, µΩ·cm": 0.1, "states at the Fermi level, per eV and atom": 0.46, "the perfect crystal's states there": 0.4}, "PBEsol": {"the residual resistivity, in µΩ·cm": 38.7, "the same from each cell alone, µΩ·cm": [43.8, 33.6, 38.7], "the same from η of 0.2 to 0.6 eV, µΩ·cm": 40.7, "the same for the perfect crystal, which should give zero, µΩ·cm": 0.1, "states at the Fermi level, per eV and atom": 0.51, "the perfect crystal's states there": 0.44}, "LDA": {"the residual resistivity, in µΩ·cm": 37.0, "the same from each cell alone, µΩ·cm": [41.9, 31.8, 37.2], "the same from η of 0.2 to 0.6 eV, µΩ·cm": 38.8, "the same for the perfect crystal, which should give zero, µΩ·cm": 0.1, "states at the Fermi level, per eV and atom": 0.52, "the perfect crystal's states there": 0.45}}, "the methods' range, as % of their mean": 10, "the resistivity over the number of defects for each 100 of all the sites, µΩ·cm": {"r²SCAN": 6.8, "PBEsol": 6.5, "LDA": 6.2}, "each element's rough share of the states at the Fermi level within the atoms' spheres, in r²SCAN, %": {"W": 99, "C": 1}, "the relaxed cells, in PBEsol": {"density, g/cm³": 19.1, "the perfect crystal's density, g/cm³": 19.7, "swelling over the perfect crystal with as many sites, % by volume (unsure by 0.5 points or more)": 3.2, "a guest's mean number of host atoms within 1.25 times its distance from the second nearest": {"W": 6.0}, "the largest principal strain of any cell against the perfect crystal, at equal volumes, % (unsure by up to 2 points)": 0.7, "rms move of the atoms from their sites, Å": 0.15, "shortest and typical distance from an atom of the first element to the nearest of the second, Å": {"C–C": [2.8, 4.02], "C–W": [1.86, 1.96], "W–W": [2.46, 2.67]}}, "the first cell": {"vectors, Å": [[-3.196, -6.321, -12.705], [3.193, -12.621, 6.342], [-14.387, -1.578, 4.765]], "atoms, Å": [["C", -3.2, -14.21, -1.55], ["C", -16.02, -12.61, -4.7], ["C", -1.57, -9.46, 0.02], ["C", -15.98, -7.94, -4.75], ["C", -11.17, -6.32, -7.99], ["C", -6.38, -7.9, 1.54], ["C", -9.61, -9.43, -1.64], ["C", -11.12, -14.2, 6.38], ["C", -3.17, -14.17, 1.56], ["C", -4.83, -9.49, -4.73], ["C", -11.15, -7.92, 6.36], ["C", -4.8, -12.76, -6.42], ["W", -9.56, -18.95, -3.17], ["W", -8.02, -17.37, -4.81], ["W", -6.44, -15.83, -6.39], ["W", -6.46, -18.95, -3.2], ["W", -4.83, -17.38, -4.79], ["W", -3.19, -15.82, -6.3], ["W", -1.57, -14.28, -7.86], ["W", -1.66, -17.36, -4.74], ["W", -14.48, -14.13, -4.38], ["W", -12.85, -12.7, -6.38], ["W", -14.35, -17.4, -1.52], ["W", -12.78, -15.8, -3.13], ["W", -11.24, -14.22, -4.77], ["W", -9.71, -12.67, -6.42], ["W", -8.02, -11.07, -8.01], ["W", -6.39, -9.5, -9.52], ["W", -4.86, -7.95, -11.1], ["W", -12.75, -19.02, 0.04], ["W", -11.17, -17.35, -1.59], ["W", -9.66, -15.75, -3.23], ["W", -8.1, -14.24, -4.8], ["W", -6.77, -12.69, -6.4], ["W", -4.79, -11.12, -7.87], ["W", -3.19, -9.54, -9.48], ["W", -8.03, -17.0, -1.65], ["W", -6.44, -15.77, -3.27], ["W", -4.84, -14.28, -4.82], ["W", -2.84, -12.73, -6.22], ["W", -1.58, -10.94, -7.5], ["W", -4.84, -17.32, -1.63], ["W", -3.23, -15.74, -3.1], ["W", -1.51, -14.27, -4.67], ["W", 0.03, -15.84, -3.17], ["W", -15.99, -9.47, -6.31], ["W", -14.35, -7.93, -7.93], ["W", -14.42, -11.1, -4.73], ["W", -12.78, -9.58, -6.38], ["W", -11.18, -8.27, -8.0], ["W", -14.28, -14.24, -1.46], ["W", -12.78, -12.59, -3.12], ["W", -11.24, -11.1, -4.83], ["W", -9.55, -9.53, -6.45], ["W", -8.0, -7.92, -7.97], ["W", -6.5, -6.31, -9.52], ["W", -12.75, -15.83, 0.02], ["W", -11.21, -14.17, -1.6], ["W", -9.66, -12.62, -3.23], ["W", -8.04, -11.08, -4.83], ["W", -6.38, -9.48, -6.32], ["W", -4.87, -7.91, -7.9], ["W", -3.56, -6.36, -9.49], ["W", -11.14, -17.39, 1.56], ["W", -9.63, -15.74, 0.0], ["W", -8.14, -14.1, -1.61], ["W", -6.54, -12.63, -3.21], ["W", -4.82, -11.45, -4.8], ["W", -3.27, -9.4, -6.24], ["W", -1.61, -7.85, -7.93], ["W", -7.98, -17.34, 1.56], ["W", -6.47, -15.76, 0.0], ["W", -5.19, -14.17, -1.62], ["W", -3.16, -12.69, -3.08], ["W", -1.56, -11.03, -4.6], ["W", -3.22, -15.7, 0.01], ["W", -1.22, -14.19, -1.56], ["W", 0.08, -12.62, -3.17], ["W", 0.1, -15.81, 0.0], ["W", -14.02, -7.91, -4.79], ["W", -12.71, -6.3, -6.44], ["W", -14.34, -10.98, -1.5], ["W", -12.75, -9.5, -3.19], ["W", -11.13, -7.88, -4.87], ["W", -9.63, -6.31, -6.45], ["W", -12.77, -12.61, 0.01], ["W", -11.16, -10.99, -1.6], ["W", -9.59, -9.46, -3.58], ["W", -7.97, -7.81, -4.84], ["W", -6.45, -6.22, -6.39], ["W", -4.81, -4.7, -7.9], ["W", -12.69, -15.85, 3.12], ["W", -11.19, -14.21, 1.51], ["W", -9.63, -12.6, 0.0], ["W", -8.09, -10.97, -1.62], ["W", -6.39, -9.44, -3.25], ["W", -4.82, -7.51, -4.76], ["W", -3.19, -6.27, -6.36], ["W", -9.54, -15.81, 3.13], ["W", -8.07, -14.18, 1.57], ["W", -6.5, -12.55, -0.02], ["W", -4.92, -11.09, -1.66], ["W", -3.29, -9.48, -3.19], ["W", -1.61, -7.84, -4.74], ["W", -6.43, -15.78, 3.18], ["W", -5.15, -14.17, 1.59], ["W", -3.2, -12.67, -0.01], ["W", -1.56, -11.0, -1.52], ["W", -0.01, -9.45, -3.17], ["W", -1.19, -14.14, 1.59], ["W", 0.15, -12.57, -0.01], ["W", 1.75, -14.15, 1.6], ["W", -15.93, -6.38, -3.22], ["W", -14.34, -7.88, -1.6], ["W", -12.72, -6.3, -3.19], ["W", -12.8, -9.43, 0.0], ["W", -11.15, -7.9, -1.64], ["W", -9.59, -6.29, -3.25], ["W", -8.02, -4.69, -4.78], ["W", -12.75, -12.63, 3.12], ["W", -11.23, -11.08, 1.6], ["W", -9.67, -9.51, 0.3], ["W", -8.06, -7.9, -1.64], ["W", -6.43, -6.22, -3.16], ["W", -4.77, -4.63, -4.76], ["W", -11.14, -14.21, 4.42], ["W", -9.55, -12.61, 3.15], ["W", -8.0, -11.05, 1.61], ["W", -6.47, -9.41, 0.0], ["W", -4.84, -7.84, -1.63], ["W", -3.18, -6.27, -3.15], ["W", -1.56, -4.72, -4.77], ["W", -9.6, -15.74, 6.35], ["W", -7.99, -14.2, 4.75], ["W", -6.43, -12.59, 3.21], ["W", -4.83, -11.07, 1.6], ["W", -3.53, -9.57, -0.1], ["W", -1.61, -7.94, -1.56], ["W", -4.82, -14.19, 4.75], ["W", -3.18, -12.65, 3.11], ["W", -1.53, -11.0, 1.56], ["W", 0.4, -9.47, 0.04], ["W", -1.59, -14.19, 4.76], ["W", 0.07, -12.59, 3.25], ["W", -12.67, -12.66, 6.43], ["W", -14.35, -4.74, -1.61], ["W", -14.42, -7.87, 1.57], ["W", -12.8, -6.28, -0.05], ["W", -11.18, -4.73, -1.61], ["W", -12.79, -9.47, 3.1], ["W", -11.3, -7.83, 1.5], ["W", -9.64, -6.26, -0.05], ["W", -8.0, -4.72, -1.61], ["W", -6.39, -3.09, -3.23], ["W", -11.1, -11.07, 4.75], ["W", -9.58, -9.53, 3.21], ["W", -8.33, -7.82, 1.6], ["W", -6.41, -6.34, 0.01], ["W", -4.8, -4.71, -1.6], ["W", -3.14, -3.16, -3.14], ["W", -11.17, -14.19, 8.34], ["W", -9.61, -12.64, 6.38], ["W", -7.98, -11.06, 4.78], ["W", -6.41, -9.44, 3.11], ["W", -4.43, -7.88, 1.61], ["W", -3.16, -6.3, -0.03], ["W", -1.59, -4.74, -1.59], ["W", -7.98, -14.2, 7.96], ["W", -6.41, -12.62, 6.36], ["W", -4.8, -11.06, 4.75], ["W", -3.16, -9.53, 3.18], ["W", -1.48, -7.94, 1.58], ["W", 0.0, -6.34, -0.05], ["W", -3.21, -12.64, 6.32], ["W", -1.6, -11.05, 4.77], ["W", 0.06, -9.47, 3.21], ["W", -0.03, -12.63, 6.38], ["W", 1.59, -11.03, 4.86], ["W", -14.39, -4.72, 1.62], ["W", -12.84, -6.27, 3.07], ["W", -11.22, -4.71, 1.54], ["W", -9.6, -3.14, -0.03], ["W", -12.7, -9.42, 6.4], ["W", -11.18, -7.91, 4.38], ["W", -9.63, -6.25, 3.13], ["W", -8.01, -4.73, 1.53], ["W", -6.4, -3.17, -0.05], ["W", -11.16, -11.05, 8.03], ["W", -9.64, -9.45, 6.38], ["W", -8.02, -7.92, 4.72], ["W", -6.39, -6.35, 3.09], ["W", -4.76, -4.75, 1.55], ["W", -3.21, -3.18, 0.01], ["W", -1.61, -1.61, -1.52], ["W", -9.53, -12.61, 9.62], ["W", -8.0, -11.06, 7.94], ["W", -6.45, -9.48, 6.31], ["W", -4.83, -7.95, 4.71], ["W", -3.14, -6.31, 3.19], ["W", -1.57, -4.77, 1.59], ["W", -0.01, -3.16, 0.02], ["W", -1.57, -7.91, 4.79], ["W", 0.06, -6.29, 3.21], ["W", -12.76, -3.17, 3.24], ["W", -12.72, -6.39, 6.04], ["W", -11.18, -4.73, 4.71], ["W", -9.62, -3.19, 3.1], ["W", -8.0, -1.61, 1.55], ["W", -8.0, -4.83, 4.71], ["W", -6.36, -3.21, 3.08], ["W", -4.82, -1.59, 1.57], ["W", -3.22, -6.34, -12.58]]}, "run_times": ["relaxations with the learned potential PET-MAD, and not DFT, 5 runs (55 to 212 atoms): 24 to 42 s each on 4 vCPUs (AMD EPYC, Intel Xeon).", "PBEsol relaxation, in VASP, 4 runs (200 to 212 atoms): 1,546 to 4,983 s each on 32 vCPUs (AMD EPYC, Intel Xeon).", "r²SCAN single point with optical matrix elements, in VASP, 6 runs (200 to 212 atoms): 1,446 to 2,796 s each on 32 vCPUs (AMD EPYC, Intel Xeon).", "PBEsol single point with optical matrix elements, in VASP, 6 runs (200 to 212 atoms): 1,070 to 2,892 s each on 32 vCPUs (AMD EPYC, Intel Xeon).", "LDA single point with optical matrix elements, in VASP, 6 runs (200 to 212 atoms): 814 to 5,090 s each on 32 vCPUs (AMD EPYC, Intel Xeon)."]}